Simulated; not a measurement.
{"material": "amorphous SiO₂/largely crystalline HfO₂ with an oxide layer of 75% Sm and 25% Ga", "family": "dipole layers between amorphous silica and largely crystalline hafnia", "design": {"dopant": "Sm", "codopant": "Ga", "share": 25}, "added_cations_1e14_per_cm2": {"Ga": 1.81, "Sm": 5.44}, "method": "Learned potentials made this structure. NEP89 quenched the two films, and PET-MAD relaxed them, and then, with every mass set to 25 u, melted the middle of the stack at 5000 K, held it at 3200 K for 4.5 ps, cooled it to 1400 K in 9 ps and then to 100 K, and relaxed it. r²SCAN in our DFT code at 500 eV (PAW, Γ point, dipole correction) then relaxed it for up to 12 steps, towards 0.12 eV/Å. Atoms tagged 0 stayed where the potentials put them, and those tagged 2 moved as one body. The undoped stacks' and crystalline oxides' values were calculated beforehand in our DFT code, with the same PAW files. A threshold shift is the vacuum step of a blank, which is the same stack with a layer of HfO₂, less this stack's. The learned potential is poor for open 4f shells, so it melted Y in place of Sm, and only the DFT relaxation tells the two apart. There Sm is trivalent, with its 4f electrons held in the core, so their levels are left out of the gap.", "check_against_measurements": "This method missed its check: for six elements, differences between mean shifts were 0.32 V off, where 0.25 was allowed and predicting no change gives 0.44. That supports a large change's direction, and not its size. The other quantities are unchecked. No measured shift was compared for Ga. No measured shift was compared for Sm.", "limits": "There is no silicon channel, gate metal or fixed charge, and the layer was put at the interface by hand. The potentials have no explicit long-range electrostatics. PET-MAD's energies favour large dipoles more than r²SCAN's do, so it probably exaggerates differences between layers. The slab's free faces can set its gap. The melt's height is fixed by an assumed volume for each oxide, which the added thickness mostly repeats.", "note": "This is one small glass. Its step scatters from glass to glass by 0.6 to 1.2 V, depending on the layer, so only the mean of many is a prediction. A state's shares are as our DFT code divides it among the atoms, and another division would give other shares.", "caution": "Some of these results are doubtful; see the notes after them.", "zero_of_the_shifts": "The blank only adds HfO₂ to HfO₂, which should shift nothing, yet its vacuum step lies 0.26 ± 0.05 V from that of the stack with no layer, for an unknown cause. So the zero of these shifts is unsure by about that much, and those from the blank were mostly more negative than the measured ones.", "threshold_shift_of_all_cells_V": {"mean": -0.354, "standard_error": 0.072, "cells": 126, "mean_from_the_stack_with_no_layer": -0.102}, "r2SCAN": {"vacuum_step_hafnia_less_silica_eV": -2.131, "slab_gap_eV": 3.786, "highest_filled_state_shares": {"Si": 0.02, "O": 0.95, "Hf": 0.0, "Sm": 0.01, "Ga": 0.01}, "lowest_empty_state_shares": {"Si": 0.0, "O": 0.41, "Hf": 0.56, "Sm": 0.01, "Ga": 0.02}, "threshold_shift_V": 0.049, "largest_force_left_eV_per_angstrom": 0.115, "dopants": {"Ga": {"effective_coordination_number": 4.39, "oxygen_bond_angstrom": 1.879, "share_of_its_oxygens_on_Si": 0.22, "share_of_its_oxygens_on_Hf": 0.67}, "Sm": {"effective_coordination_number": 5.21, "oxygen_bond_angstrom": 2.321, "share_of_its_oxygens_on_Si": 0.52, "share_of_its_oxygens_on_Hf": 0.64}}, "Si_O_Si_bridges": 41, "oxygens_on_one_Si": 14, "O_O_bonds": 0}, "structure_from_the_learned_potentials": {"cell_angstrom": [10.5, 10.5, 29.0], "elements": "Si Si Si O O Si O Si O O O O O Si O Si O Si O O O Si O O Si O O O O O Si Si Si O Si Si O Si O O O O Si O Si O O O O O Si Si O O O Si Si O O O Si O O Si O O O O O O O O Hf O O O Hf O O O O O O O O O O O Hf Hf O O O O Hf O Hf Hf Hf Hf Hf O O O O Hf O Hf O Hf Hf O O O O Hf O O Hf O Hf Hf Hf O O Hf Hf O Hf Hf O O O O Hf O O O O O O O O O Sm O O Ga O Sm Sm Ga O O O Sm O Sm O O O O Sm O", "tags": "10000010011110101010001000001111110011000001101000111111111011110110100012221221221222211111122111212121121212221121112221122111221221211122122111111111111111111111", "positions_angstrom": [[4.154, 7.847, 11.408], [4.351, 6.326, 8.767], [2.448, 8.462, 7.918], [2.838, 4.144, 6.078], [7.627, 9.33, 5.22], [5.653, 1.527, 7.667], [5.067, 0.806, 9.007], [7.677, 0.293, 5.915], [6.146, 0.677, 6.348], [1.234, 5.413, 12.503], [8.2, 9.253, 10.685], [4.141, 6.579, 10.385], [5.372, 8.034, 12.459], [7.079, 5.138, 6.02], [10.084, 7.452, 10.524], [1.261, 4.443, 6.328], [2.463, 3.57, 9.984], [0.442, 7.311, 6.269], [4.067, 9.286, 10.668], [1.574, 8.473, 6.535], [0.241, 3.421, 5.527], [9.214, 2.897, 5.843], [8.41, 7.238, 12.511], [8.537, 1.519, 5.184], [8.112, 7.9, 5.85], [5.745, 7.101, 8.609], [7.882, 7.853, 7.471], [10.353, 6.924, 7.72], [10.455, 4.2, 10.51], [8.211, 1.016, 12.121], [0.479, 7.214, 9.244], [8.983, 0.189, 10.967], [8.551, 7.686, 10.994], [1.528, 6.061, 9.686], [7.291, 6.694, 8.46], [4.309, 4.074, 6.757], [9.864, 10.221, 14.249], [9.42, 4.325, 14.715], [3.362, 9.729, 8.266], [4.557, 2.524, 7.069], [8.149, 4.062, 5.459], [8.451, 0.153, 7.332], [8.473, 1.536, 8.201], [0.006, 10.358, 11.384], [3.815, 0.014, 9.647], [7.405, 5.312, 7.612], [1.39, 8.531, 9.129], [3.285, 7.091, 7.832], [7.002, 2.208, 8.271], [9.685, 7.836, 5.416], [3.91, 0.806, 14.835], [5.68, 8.797, 13.891], [7.815, 6.656, 9.961], [2.807, 7.641, 12.312], [5.54, 7.687, 15.046], [0.328, 4.091, 12.094], [2.718, 2.613, 11.283], [9.012, 1.143, 9.649], [1.273, 2.731, 12.159], [4.376, 4.826, 8.191], [1.8, 6.758, 13.243], [2.526, 6.104, 14.572], [3.802, 3.181, 12.311], [1.226, 4.492, 9.516], [0.984, 4.418, 7.948], [2.976, 1.092, 10.625], [0.81, 7.953, 13.713], [9.368, 2.627, 7.441], [10.244, 3.17, 15.467], [7.318, 6.586, 5.286], [1.026, 5.926, 5.69], [5.529, 4.662, 5.831], [1.177, 9.446, 19.744], [3.834, 6.209, 21.994], [6.321, 0.962, 23.753], [3.834, 9.708, 21.995], [6.521, 2.734, 19.627], [6.364, 6.209, 21.796], [1.116, 6.205, 21.817], [5.253, 4.427, 19.99], [6.32, 4.46, 23.75], [3.522, 0.955, 23.813], [2.474, 3.944, 16.156], [8.761, 7.956, 23.816], [1.076, 4.455, 23.773], [6.321, 7.965, 23.746], [9.09, 2.702, 22.001], [5.265, 2.48, 17.841], [9.126, 8.136, 18.077], [3.997, 7.962, 18.624], [8.082, 9.961, 18.16], [0.574, 4.684, 17.852], [3.545, 0.502, 16.387], [6.363, 9.716, 21.792], [2.373, 6.206, 23.396], [2.505, 2.104, 18.42], [1.241, 6.159, 19.475], [1.172, 2.885, 19.707], [10.208, 0.953, 22.296], [6.703, 9.769, 19.646], [7.614, 9.707, 23.381], [5.214, 7.908, 20.191], [1.118, 9.707, 21.815], [4.845, 2.149, 14.893], [4.557, 10.03, 14.065], [2.372, 2.704, 23.396], [10.139, 5.772, 15.109], [10.205, 4.453, 22.299], [5.455, 6.408, 18.1], [7.614, 6.206, 23.383], [2.373, 9.706, 23.397], [9.09, 9.704, 21.999], [7.78, 4.357, 19.998], [5.19, 0.992, 20.077], [6.365, 2.705, 21.793], [4.109, 0.79, 18.257], [2.47, 7.698, 19.936], [8.206, 6.023, 18.112], [7.613, 2.703, 23.382], [3.521, 7.956, 23.812], [4.952, 4.458, 22.277], [9.114, 4.251, 18.441], [6.715, 6.158, 19.711], [1.118, 2.7, 21.814], [3.836, 2.707, 21.997], [1.314, 5.8, 16.324], [6.55, 2.904, 16.017], [10.398, 7.862, 20.104], [4.951, 7.96, 22.275], [4.953, 0.958, 22.276], [2.442, 4.501, 19.724], [1.077, 7.957, 23.773], [8.76, 4.453, 23.814], [2.39, 1.171, 14.315], [10.206, 7.956, 22.298], [10.361, 4.484, 20.162], [0.428, 7.157, 17.655], [10.189, 2.339, 18.241], [1.077, 0.958, 23.773], [8.763, 0.952, 23.815], [0.271, 0.889, 20.211], [9.091, 6.205, 22.004], [3.52, 4.457, 23.811], [7.707, 7.97, 19.668], [6.684, 6.352, 16.194], [7.865, 4.462, 15.264], [8.351, 7.85, 16.286], [9.327, 0.751, 18.797], [9.563, 4.067, 13.101], [9.164, 8.085, 14.287], [1.299, 2.086, 16.338], [8.196, 0.503, 13.84], [2.841, 6.382, 17.725], [5.272, 4.575, 15.892], [0.014, 9.824, 18.16], [1.156, 10.143, 13.04], [7.624, 3.082, 17.783], [3.978, 4.441, 18.03], [2.859, 9.774, 18.737], [7.588, 1.599, 15.118], [5.32, 9.568, 18.165], [7.185, 9.406, 13.942], [3.743, 4.062, 14.306], [7.807, 1.144, 19.905]]}, "structure_after_r2SCAN": {"cell_angstrom": [10.5, 10.5, 29.0], "elements": "Si Si Si O O Si O Si O O O O O Si O Si O Si O O O Si O O Si O O O O O Si Si Si O Si Si O Si O O O O Si O Si O O O O O Si Si O O O Si Si O O O Si O O Si O O O O O O O O Hf O O O Hf O O O O O O O O O O O Hf Hf O O O O Hf O Hf Hf Hf Hf Hf O O O O Hf O Hf O Hf Hf O O O O Hf O O Hf O Hf Hf Hf O O Hf Hf O Hf Hf O O O O Hf O O O O O O O O O Sm O O Ga O Sm Sm Ga O O O Sm O Sm O O O O Sm O", "tags": "10000010011110101010001000001111110011000001101000111111111011110110100012221221221222211111122111212121121212221121112221122111221221211122122111111111111111111111", "positions_angstrom": [[4.238, 7.698, 11.389], [4.351, 6.326, 8.767], [2.448, 8.462, 7.918], [2.838, 4.144, 6.078], [7.627, 9.33, 5.22], [5.653, 1.527, 7.667], [5.107, 0.75, 9.012], [7.677, 0.293, 5.915], [6.146, 0.677, 6.348], [1.3, 5.217, 12.437], [8.201, 9.153, 10.69], [4.125, 6.453, 10.37], [5.584, 7.778, 12.262], [7.079, 5.138, 6.02], [10.114, 7.397, 10.522], [1.261, 4.443, 6.328], [2.502, 3.453, 9.893], [0.442, 7.311, 6.269], [4.054, 9.162, 10.688], [1.574, 8.473, 6.535], [0.241, 3.421, 5.527], [9.214, 2.897, 5.843], [8.468, 7.044, 12.47], [8.537, 1.519, 5.184], [8.112, 7.9, 5.85], [5.745, 7.101, 8.609], [7.882, 7.853, 7.471], [10.353, 6.924, 7.72], [10.516, 4.015, 10.479], [8.292, 0.854, 12.165], [0.502, 7.151, 9.239], [9.001, 0.09, 10.929], [8.574, 7.588, 10.984], [1.531, 5.986, 9.715], [7.291, 6.694, 8.46], [4.309, 4.074, 6.757], [10.114, 9.944, 14.211], [9.448, 3.884, 14.643], [3.362, 9.729, 8.266], [4.557, 2.524, 7.069], [8.149, 4.062, 5.459], [8.451, 0.153, 7.332], [8.473, 1.536, 8.201], [0.036, 10.24, 11.264], [3.876, -0.084, 9.642], [7.405, 5.312, 7.612], [1.424, 8.469, 9.157], [3.285, 7.091, 7.832], [7.002, 2.208, 8.271], [9.685, 7.836, 5.416], [4.014, 0.277, 14.721], [5.86, 8.411, 13.758], [7.834, 6.588, 9.942], [2.968, 7.422, 12.406], [5.669, 7.236, 14.831], [0.414, 3.886, 12.045], [2.807, 2.462, 11.15], [8.972, 1.104, 9.658], [1.452, 2.604, 12.144], [4.376, 4.826, 8.191], [1.959, 6.443, 13.285], [2.601, 5.648, 14.574], [4.023, 2.914, 12.058], [1.266, 4.413, 9.499], [0.984, 4.418, 7.948], [2.938, 0.923, 10.554], [0.971, 7.614, 13.764], [9.368, 2.627, 7.441], [10.25, 2.727, 15.409], [7.318, 6.586, 5.286], [1.026, 5.926, 5.69], [5.529, 4.662, 5.831], [1.232, 8.682, 19.663], [3.892, 5.424, 21.916], [6.379, 0.177, 23.676], [3.892, 8.923, 21.918], [6.58, 1.974, 19.55], [6.421, 5.424, 21.719], [1.174, 5.42, 21.74], [5.317, 3.649, 19.935], [6.378, 3.675, 23.673], [3.58, 0.17, 23.736], [2.449, 3.294, 16.028], [8.819, 7.171, 23.739], [1.134, 3.67, 23.696], [6.379, 7.18, 23.669], [9.148, 1.917, 21.924], [5.352, 1.683, 17.735], [9.172, 7.379, 18.09], [4.027, 7.212, 18.565], [8.124, 9.207, 18.145], [0.659, 3.946, 17.827], [3.571, -0.139, 16.227], [6.421, 8.931, 21.715], [2.431, 5.421, 23.319], [2.572, 1.388, 18.322], [1.288, 5.399, 19.437], [1.223, 2.133, 19.618], [10.266, 0.168, 22.219], [6.713, 9.011, 19.572], [7.672, 8.922, 23.304], [5.252, 7.176, 20.124], [1.175, 8.922, 21.738], [4.999, 1.56, 14.801], [4.645, 9.543, 13.904], [2.43, 1.919, 23.319], [10.178, 5.305, 15.074], [10.263, 3.668, 22.222], [5.494, 5.68, 18.061], [7.672, 5.421, 23.306], [2.43, 8.921, 23.32], [9.148, 8.919, 21.922], [7.847, 3.597, 19.949], [5.221, 0.213, 19.978], [6.423, 1.92, 21.716], [4.153, 0.031, 18.119], [2.515, 6.958, 19.883], [8.277, 5.307, 18.074], [7.671, 1.918, 23.305], [3.579, 7.171, 23.735], [5.01, 3.673, 22.2], [9.174, 3.534, 18.379], [6.77, 5.386, 19.642], [1.176, 1.915, 21.737], [3.894, 1.922, 21.92], [1.35, 5.112, 16.271], [6.62, 2.305, 15.962], [10.445, 7.105, 20.055], [5.009, 7.175, 22.198], [5.011, 0.173, 22.199], [2.474, 3.745, 19.716], [1.135, 7.172, 23.696], [8.818, 3.668, 23.737], [2.567, 0.778, 14.125], [10.264, 7.171, 22.221], [10.405, 3.713, 20.1], [0.473, 6.414, 17.649], [10.201, 1.596, 18.168], [1.135, 0.172, 23.696], [8.821, 0.167, 23.738], [0.319, 0.124, 20.132], [9.149, 5.42, 21.927], [3.578, 3.672, 23.734], [7.731, 7.214, 19.641], [6.685, 5.787, 16.074], [7.884, 3.915, 15.147], [8.417, 7.238, 16.299], [9.375, -0.002, 18.739], [9.648, 3.729, 13.028], [9.296, 7.735, 14.333], [1.239, 1.353, 16.148], [8.406, 0.15, 13.8], [2.878, 5.677, 17.648], [5.291, 3.943, 15.844], [0.06, 9.069, 18.095], [1.392, 9.719, 12.759], [7.646, 2.434, 17.73], [3.989, 3.655, 17.938], [2.889, 9.03, 18.624], [7.792, 1.04, 15.216], [5.355, 8.8, 18.052], [7.319, 9.092, 13.918], [3.781, 3.503, 14.169], [7.854, 0.404, 19.843]]}, "notes_on_the_results": {"known_limit": "Where our DFT code holds a lanthanide's 4f shell in the core, it uses pslibrary's PAW files with an added f projector. That projector was set by agreement with VASP, so a repeat in VASP isn't wholly independent. "}, "run_times": ["melt and quench of 2 cells with the learned potential PET-MAD, 64 runs (164 atoms): 3,313 to 5,301 s each on 4 vCPUs (AMD EPYC, Intel Xeon).", "r²SCAN relaxation in our DFT code, 128 runs (164 atoms): 157 to 1,051 s each on 16 vCPUs (AMD EPYC, Intel Xeon).", "HSE06 single point in our DFT code, 4 runs (164 atoms): 526 to 1,251 s each on 16 vCPUs (AMD EPYC, Intel Xeon)."]}